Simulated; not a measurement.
{"formula": "Pd3ZnIn3", "space_group": "R-3m", "property": "optical response and colour of a metal", "method": {"name": "r²SCAN", "program": "dft", "known_error": "In our tests on 21 metals, its reflectance near 633 nm missed the measured one by 4 percentage points in the median, but by 19 to 28 in copper, TiN and AuAl₂, and in an earlier test by 38 in VN."}, "notes": ["The spectrum is that of independent particles, without local fields or spin–orbit coupling. The free electrons' damping isn't calculated, but taken as 0.1 eV. The transitions between bands are smeared by 0.1 eV, and their lifetimes, which would smooth peaks and dips, are left out.", "A reflectance is a flat surface's at normal incidence, and the colour is that of its mirror reflection in daylight. They and ε are means over polarisations. The film is free-standing and has that mean ε, and the sunlight is AM1.5G. The sphere is far smaller than the wavelength, and a value for a range is a mean over photon energy. The dip is the lowest clear local minimum from 390 to 750 nm, and its place is only rough.", "The lowest plasmon is taken as the first energy at which ε₁ rises through zero with an ε₂ under 2, or under 5 if that zero is sharp. The strongest peak of energy loss can lie far higher. Over 8 eV ε₁ often grazes zero, so the plasmon can be many eV wide, and another zero could have counted. Its energy hasn't been tested against measurement."], "values": {"unscreened_plasma_energy_of_free_electrons_eV": 7.24, "polarisation_of_plasmon_and_onset": "none, as they are those of the mean ε", "lowest_plasmon_eV": 11.62, "interband_onset_eV": null, "reflectance_percent": {"450 nm": 46, "550 nm": 47, "633 nm": 71, "650 nm": 75}, "permittivity_at_633_nm": {"ε1": -7.4, "ε2": 4.7}, "dip_in_reflectance": {"wavelength_nm": 400, "reflectance_percent": 43}, "interband_ε2": {"0.5 eV": 45, "0.75 eV": 17, "1 eV": 10, "1.25 eV": 8.3, "1.5 eV": 4.8, "2 eV": 4.3, "3 eV": 7.9, "5 eV": 5.7}, "plasmonic_quality_−ε1/ε2_at_633_nm": 1.6, "colour_CIELAB": {"L*": 77, "a*": 14, "b*": 6, "C*": 15}, "sunlight_absorbed_by_an_opaque_piece_percent": 26, "daylight_through_a_10_nm_film_percent": 51, "width_of_hyperbolic_range_eV": 0.0, "absorption_of_a_small_sphere_in_water_um2_per_um3": {"400 to 700 nm": 31, "700 to 1350 nm": 2.4}, "mean_interband_ε2_from_800_to_2500_nm": 14}, "structure": {"cell": {"a": 8.958, "c": 5.578}, "sites": [["Pd", "9d", 0.5, 0, 0.5], ["Zn", "3a", 0, 0, 0], ["In", "9e", 0.5, 0, 0]], "relaxed_in": "r²SCAN", "starting_structure": "a calculated one from the Alexandria database"}, "ground_state": {"method": "r²SCAN", "program": "dft", "energy_above_hull_meV_per_atom": 105, "magnetic_order": "none"}, "notes_on_the_results": {"notes": ["The mean ε₁ first rises through zero at 3.95 eV, but with an ε₂ of 5.9 that is too damped to count as a plasmon. The lowest zero that is sharp, or has little loss, is the plasmon at 11.62 eV.", "Up to 8 eV, the mean ε₂ of the transitions between bands has a local peak of 9.0 at 2.7 eV. It is already over 1 at 0.3 eV, the lowest energy that is looked at, so no onset is given. A clear window, in which it stays under 1 just above the plasmon, is looked for only where the plasmon lies under 5 eV.", "At 633 nm, depending on the polarisation, it reflects 72% across c and 68% along c, a contrast of 4 points.", "Between 0.5 and 5 eV, a small sphere of it in water absorbs with its most prominent peak at 2.12 eV, where its cross-section for each volume is 39 μm² per μm³ and ε is −4.4 + 5.4i. By 5 eV that cross-section has risen further, to 66. The sphere's plasmon needs ε₁ near −3.5 and a small ε₂.", "From 4.31 eV to 4.63 eV, ε₁ is negative for one polarisation and positive for another, and that is the widest of several such stretches. But to count as hyperbolic it has to be larger in size than ε₂ in both, and no such range is 0.05 eV wide. Within that stretch it comes nearest at 4.54 eV, where ε is −0.30 + 6.4i across c and 0.31 + 6.7i along c."]}, "run_times": {"this_property": ["r²SCAN single point with independent-particle optics (7 atoms, 8×8×8 k-mesh, 108 bands, k·p interpolation between the k-points): 70 s on 4 vCPUs (AMD EPYC)."]}}